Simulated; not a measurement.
{"material": "amorphous SiO₂/largely crystalline HfO₂ with an oxide layer of 75% Li and 25% Pr", "family": "dipole layers between amorphous silica and largely crystalline hafnia", "design": {"dopant": "Pr", "codopant": "Li", "share": 75}, "added_cations_1e14_per_cm2": {"Li": 5.44, "Pr": 1.81}, "method": "Learned potentials made this structure. NEP89 quenched the two films, and PET-MAD relaxed them, and then, with every mass set to 25 u, melted the middle of the stack at 5000 K, held it at 3200 K for 4.5 ps, cooled it to 1400 K in 9 ps and then to 100 K, and relaxed it. r²SCAN in our DFT code at 500 eV (PAW, Γ point, dipole correction) then relaxed it for up to 12 steps, towards 0.12 eV/Å. Atoms tagged 0 stayed where the potentials put them, and those tagged 2 moved as one body. The undoped stacks' and crystalline oxides' values were calculated beforehand in our DFT code, with the same PAW files. A threshold shift is the vacuum step of a blank, which is the same stack with a layer of HfO₂, less this stack's. The learned potential is poor for open 4f shells, so it melted La in place of Pr, and only the DFT relaxation tells the two apart. There Pr is trivalent, with its 4f electrons held in the core, so their levels are left out of the gap.", "check_against_measurements": "This method missed its check: for six elements, differences between mean shifts were 0.32 V off, where 0.25 was allowed and predicting no change gives 0.44. That supports a large change's direction, and not its size. The other quantities are unchecked. No measured shift was compared for Li. No measured shift was compared for Pr.", "limits": "There is no silicon channel, gate metal or fixed charge, and the layer was put at the interface by hand. The potentials have no explicit long-range electrostatics. PET-MAD's energies favour large dipoles more than r²SCAN's do, so it probably exaggerates differences between layers. The slab's free faces can set its gap. The melt's height is fixed by an assumed volume for each oxide, which the added thickness mostly repeats.", "note": "This is one small glass. Its step scatters from glass to glass by 0.6 to 1.2 V, depending on the layer, so only the mean of many is a prediction. A state's shares are as our DFT code divides it among the atoms, and another division would give other shares.", "caution": "Some of these results are doubtful; see the notes after them.", "zero_of_the_shifts": "The blank only adds HfO₂ to HfO₂, which should shift nothing, yet its vacuum step lies 0.26 ± 0.05 V from that of the stack with no layer, for an unknown cause. So the zero of these shifts is unsure by about that much, and those from the blank were mostly more negative than the measured ones.", "threshold_shift_of_all_cells_V": {"mean": -0.906, "standard_error": 0.068, "cells": 128, "mean_from_the_stack_with_no_layer": -0.641}, "r2SCAN": {"vacuum_step_hafnia_less_silica_eV": -1.21, "slab_gap_eV": 4.046, "highest_filled_state_shares": {"Si": 0.0, "O": 0.92, "Hf": 0.05, "Li": 0.02, "Pr": 0.0}, "lowest_empty_state_shares": {"Si": 0.0, "O": 0.39, "Hf": 0.61, "Li": 0.0, "Pr": 0.0}, "threshold_shift_V": -0.183, "largest_force_left_eV_per_angstrom": 0.292, "dopants": {"Li": {"effective_coordination_number": 3.24, "oxygen_bond_angstrom": 1.973, "share_of_its_oxygens_on_Si": 0.47, "share_of_its_oxygens_on_Hf": 0.59}, "Pr": {"effective_coordination_number": 5.74, "oxygen_bond_angstrom": 2.401, "share_of_its_oxygens_on_Si": 0.23, "share_of_its_oxygens_on_Hf": 0.85}}, "Si_O_Si_bridges": 44, "oxygens_on_one_Si": 8, "O_O_bonds": 0}, "structure_from_the_learned_potentials": {"cell_angstrom": [10.5, 10.5, 28.0], "elements": "Si O O O O O O O O O Si Si O Si O O O O O Si O O Si Si Si O O Si O O O O O Si Si Si Si O O O Si O Si O O Si O Si O O O O O O O Si Si O O Si O Si Si O O Si O O O O O Si Hf Hf O Hf Hf O O O Hf O Hf O O O O O O O O O O O Hf Hf O O O O O O O O O O O Hf O O O Hf O Hf Hf O Hf O O Hf O Hf Hf O O Hf O O Hf O O Hf Hf O Hf O O O Hf O Hf O O Hf Li Li O O O Li Li Li Li O O Pr O Pr", "tags": "01001000000011111010000110011010001111010101011010101011001001100001111011121212221222222221112211222112122112121211121212221112211121211112122111111111111111", "positions_angstrom": [[1.001, 0.464, 6.387], [0.646, 9.38, 10.357], [0.733, 9.462, 5.761], [10.414, 1.648, 6.046], [3.945, 8.906, 14.448], [9.079, 9.995, 8.725], [3.467, 5.588, 7.6], [7.79, 6.24, 5.399], [2.524, 7.428, 5.774], [0.857, 7.606, 7.712], [3.625, 1.691, 6.851], [9.263, 5.832, 5.982], [9.154, 1.802, 12.575], [3.763, 9.14, 12.861], [5.517, 2.272, 13.021], [9.938, 3.81, 11.051], [8.716, 6.093, 12.073], [1.061, 4.887, 7.949], [6.428, 6.652, 14.592], [0.24, 6.236, 8.342], [2.949, 3.075, 7.338], [9.174, 3.035, 8.079], [0.988, 7.881, 6.11], [9.268, 5.284, 10.742], [3.491, 4.176, 11.291], [4.939, 6.402, 5.451], [7.831, 2.153, 6.021], [0.94, 9.155, 11.981], [10.433, 7.991, 12.568], [4.55, 7.909, 7.532], [5.007, 1.546, 10.518], [6.599, 3.22, 8.079], [0.977, 0.293, 7.993], [2.572, 4.368, 8.212], [9.385, 2.264, 11.081], [0.049, 10.476, 9.313], [1.682, 4.792, 13.556], [7.201, 9.099, 10.598], [10.41, 6.859, 5.39], [5.129, 8.356, 12.278], [3.802, 6.824, 6.566], [7.896, 2.365, 10.33], [9.294, 2.764, 6.455], [8.004, 4.85, 9.779], [5.089, 1.95, 6.183], [5.668, 8.513, 10.754], [5.015, 4.538, 11.46], [7.906, 3.385, 9.056], [2.456, 8.532, 12.156], [3.947, 0.714, 8.084], [3.829, 0.229, 12.553], [9.305, 6.053, 7.606], [10.352, 1.344, 10.174], [6.349, 5.993, 7.561], [2.57, 5.105, 12.252], [4.411, 1.639, 12.05], [7.565, 9.588, 9.055], [6.233, 4.165, 5.624], [2.881, 4.188, 9.772], [6.339, 5.727, 5.955], [6.504, 0.295, 8.829], [4.972, 0.444, 9.314], [9.85, 6.634, 13.21], [2.498, 0.951, 5.94], [7.126, 8.416, 8.036], [6.422, 2.822, 6.492], [9.533, 4.225, 5.73], [10.353, 6.209, 9.928], [5.64, 7.164, 9.861], [3.127, 2.628, 11.86], [4.61, 9.536, 10.037], [5.906, 7.376, 8.266], [2.014, 3.177, 18.477], [8.914, 3.436, 18.336], [4.833, 7.11, 16.742], [8.847, 7.015, 22.182], [5.544, 8.214, 18.398], [1.843, 8.269, 20.597], [3.573, 9.062, 18.787], [1.846, 0.295, 20.792], [3.596, 9.681, 21.081], [5.345, 8.269, 20.599], [5.805, 8.377, 15.066], [0.099, 5.865, 22.605], [3.595, 3.058, 22.552], [8.846, 5.543, 20.796], [0.096, 8.305, 22.554], [5.344, 3.019, 20.596], [7.092, 3.057, 22.552], [7.095, 8.308, 22.557], [3.597, 0.618, 22.606], [5.772, 9.508, 16.844], [3.653, 4.364, 18.977], [5.831, 1.664, 17.062], [3.596, 4.43, 21.081], [0.096, 9.68, 21.084], [8.82, 1.585, 17.783], [3.685, 1.872, 15.261], [0.096, 3.057, 22.55], [7.095, 0.618, 22.61], [1.846, 3.02, 20.596], [7.061, 9.437, 19.058], [10.3, 7.107, 17.888], [3.596, 5.868, 22.608], [1.953, 5.835, 14.801], [8.845, 8.27, 20.599], [5.348, 0.294, 20.792], [10.388, 0.298, 17.067], [1.35, 3.269, 14.02], [5.345, 5.544, 20.792], [9.523, 4.405, 16.614], [7.095, 9.68, 21.086], [1.214, 1.79, 17.224], [1.847, 7.015, 22.179], [5.243, 3.075, 18.432], [9.72, 6.707, 14.837], [7.423, 0.588, 16.164], [8.845, 0.293, 20.796], [7.282, 2.46, 15.157], [5.346, 1.765, 22.179], [2.18, 6.799, 17.188], [8.846, 1.766, 22.181], [5.345, 7.015, 22.182], [7.094, 5.868, 22.606], [4.314, 4.661, 14.483], [5.268, 2.959, 15.008], [3.588, 1.846, 18.51], [0.096, 0.618, 22.606], [1.847, 1.767, 22.179], [7.184, 7.032, 18.051], [0.019, 9.558, 18.943], [1.659, 8.291, 18.369], [7.094, 4.431, 21.081], [0.187, 4.087, 19.004], [0.097, 4.431, 21.08], [9.529, 0.914, 15.34], [7.086, 4.018, 18.894], [6.968, 9.954, 14.616], [8.688, 8.273, 18.456], [1.848, 5.545, 20.789], [0.403, 5.915, 16.364], [3.592, 8.308, 22.551], [8.845, 3.019, 20.597], [3.612, 5.551, 16.183], [1.695, 1.624, 12.893], [5.363, 5.658, 13.151], [5.156, 4.252, 16.775], [8.707, 9.528, 16.917], [0.772, 10.483, 12.818], [6.306, 3.232, 11.435], [2.055, 2.742, 15.618], [6.558, 5.939, 16.496], [9.551, 0.152, 13.548], [2.013, 4.313, 16.794], [1.514, 9.565, 16.837], [3.641, 0.254, 16.812], [0.187, 5.242, 13.091], [9.363, 3.12, 14.453]]}, "structure_after_r2SCAN": {"cell_angstrom": [10.5, 10.5, 28.0], "elements": "Si O O O O O O O O O Si Si O Si O O O O O Si O O Si Si Si O O Si O O O O O Si Si Si Si O O O Si O Si O O Si O Si O O O O O O O Si Si O O Si O Si Si O O Si O O O O O Si Hf Hf O Hf Hf O O O Hf O Hf O O O O O O O O O O O Hf Hf O O O O O O O O O O O Hf O O O Hf O Hf Hf O Hf O O Hf O Hf Hf O O Hf O O Hf O O Hf Hf O Hf O O O Hf O Hf O O Hf Li Li O O O Li Li Li Li O O Pr O Pr", "tags": "01001000000011111010000110011010001111010101011010101011001001100001111011121212221222222221112211222112122112121211121212221112211121211112122111111111111111", "positions_angstrom": [[1.001, 0.464, 6.387], [0.619, 9.393, 10.355], [0.733, 9.462, 5.761], [10.414, 1.648, 6.046], [3.928, 8.953, 14.401], [9.079, 9.995, 8.725], [3.467, 5.588, 7.6], [7.79, 6.24, 5.399], [2.524, 7.428, 5.774], [0.857, 7.606, 7.712], [3.625, 1.691, 6.851], [9.263, 5.832, 5.982], [9.032, 1.635, 12.484], [3.667, 9.125, 12.823], [5.575, 2.091, 12.942], [9.91, 3.763, 11.216], [8.779, 6.061, 12.08], [1.061, 4.887, 7.949], [6.603, 6.641, 14.326], [0.24, 6.236, 8.342], [2.949, 3.075, 7.338], [9.174, 3.035, 8.079], [0.988, 7.881, 6.11], [9.327, 5.248, 10.765], [3.688, 4.132, 11.2], [4.939, 6.402, 5.451], [7.831, 2.153, 6.021], [0.874, 9.253, 11.991], [10.172, 8.304, 12.666], [4.55, 7.909, 7.532], [5.001, 1.508, 10.475], [6.599, 3.22, 8.079], [0.977, 0.293, 7.993], [2.572, 4.368, 8.212], [9.365, 2.209, 11.062], [0.046, 10.485, 9.301], [1.813, 5.035, 13.298], [7.181, 9.095, 10.597], [10.41, 6.859, 5.39], [5.07, 8.352, 12.263], [3.802, 6.824, 6.566], [7.908, 2.322, 10.278], [9.294, 2.764, 6.455], [8.077, 4.826, 9.789], [5.089, 1.95, 6.183], [5.653, 8.499, 10.744], [5.246, 4.34, 11.267], [7.906, 3.385, 9.056], [2.327, 8.489, 12.204], [3.947, 0.714, 8.084], [3.732, 0.18, 12.418], [9.305, 6.053, 7.606], [10.377, 1.378, 10.124], [6.349, 5.993, 7.561], [2.989, 5.171, 12.211], [4.401, 1.57, 11.998], [7.565, 9.588, 9.055], [6.233, 4.165, 5.624], [2.924, 4.177, 9.756], [6.339, 5.727, 5.955], [6.504, 0.295, 8.829], [4.967, 0.409, 9.29], [9.946, 6.729, 13.07], [2.498, 0.951, 5.94], [7.126, 8.416, 8.036], [6.422, 2.822, 6.492], [9.533, 4.225, 5.73], [10.376, 6.181, 9.921], [5.642, 7.145, 9.861], [3.19, 2.642, 11.823], [4.598, 9.495, 9.995], [5.906, 7.376, 8.266], [2.079, 3.001, 18.226], [8.973, 3.247, 18.125], [4.932, 7.014, 16.457], [8.921, 6.847, 21.931], [5.625, 8.114, 18.126], [1.917, 8.101, 20.347], [3.655, 8.946, 18.531], [1.92, 0.127, 20.542], [3.67, 9.514, 20.831], [5.42, 8.102, 20.349], [5.877, 8.323, 14.762], [0.173, 5.697, 22.355], [3.67, 2.89, 22.302], [8.92, 5.375, 20.545], [0.17, 8.137, 22.304], [5.418, 2.851, 20.346], [7.166, 2.889, 22.301], [7.169, 8.14, 22.306], [3.671, 0.45, 22.355], [5.85, 9.412, 16.567], [3.709, 4.19, 18.735], [5.824, 1.51, 16.792], [3.67, 4.262, 20.83], [0.17, 9.512, 20.833], [8.87, 1.394, 17.588], [3.654, 1.816, 15.023], [0.17, 2.889, 22.3], [7.169, 0.45, 22.36], [1.92, 2.852, 20.346], [7.142, 9.31, 18.794], [10.386, 6.958, 17.655], [3.671, 5.7, 22.358], [2.119, 5.884, 14.669], [8.919, 8.102, 20.349], [5.422, 0.126, 20.541], [10.459, 0.13, 16.826], [1.247, 3.563, 13.746], [5.419, 5.376, 20.542], [9.6, 4.208, 16.422], [7.169, 9.512, 20.835], [1.28, 1.621, 16.969], [1.921, 6.847, 21.929], [5.295, 2.892, 18.218], [9.874, 6.384, 14.652], [7.477, 0.446, 15.975], [8.919, 0.125, 20.546], [7.337, 2.362, 15.031], [5.42, 1.597, 21.929], [2.306, 6.578, 17.132], [8.92, 1.598, 21.93], [5.419, 6.847, 21.931], [7.168, 5.701, 22.355], [4.518, 4.584, 14.34], [5.321, 2.82, 14.889], [3.636, 1.678, 18.283], [0.17, 0.45, 22.356], [1.921, 1.599, 21.929], [7.25, 6.905, 17.802], [0.084, 9.418, 18.695], [1.744, 8.149, 18.142], [7.168, 4.263, 20.83], [0.262, 3.927, 18.758], [0.171, 4.263, 20.83], [9.582, 0.81, 15.148], [7.152, 3.834, 18.659], [7.094, 9.869, 14.36], [8.77, 8.117, 18.203], [1.923, 5.377, 20.539], [0.546, 5.691, 16.221], [3.666, 8.141, 22.301], [8.919, 2.851, 20.347], [3.733, 5.434, 16.023], [1.687, 1.786, 12.694], [5.525, 5.52, 12.974], [5.226, 4.116, 16.627], [8.783, 9.359, 16.652], [0.823, 10.638, 12.743], [6.396, 2.921, 11.389], [2.07, 2.728, 15.29], [6.692, 5.895, 16.193], [9.422, -0.026, 13.407], [2.078, 4.153, 16.543], [1.577, 9.38, 16.58], [3.65, 0.12, 16.536], [0.673, 5.858, 12.504], [9.4, 2.979, 14.324]]}, "notes_on_the_results": {"known_limit": "Where our DFT code holds a lanthanide's 4f shell in the core, it uses pslibrary's PAW files with an added f projector. That projector was set by agreement with VASP, so a repeat in VASP isn't wholly independent. "}, "run_times": ["melt and quench of 2 cells with the learned potential PET-MAD, 64 runs (158 atoms): 2,025 to 6,160 s each on 4 vCPUs (AMD EPYC, Intel Xeon).", "r²SCAN relaxation in our DFT code, 128 runs (158 atoms): 114 to 981 s each on 16 vCPUs (AMD EPYC, Intel Xeon).", "HSE06 single point in our DFT code, 4 runs (158 atoms): 711 to 928 s each on 16 vCPUs (Intel Xeon)."]}